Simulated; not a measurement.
{"formula": "C8H12CuN6O8", "space_group": "P2_1/c", "property": "refractive index and optical absorption", "method": {"name": "r²SCAN+rVV10 by independent particles, moved to HSE06's gap, without excitons, local fields, phonons or spin–orbit coupling", "program": "dft", "known_error": "We have no test on magnets, and in our tests on 54 other crystals with direct gaps over 1.2 eV, it missed the refractive index measured below the gap by 3% on average."}, "notes": ["The onsets share the error of HSE06's gap. In our tests on nine magnetic oxides of copper, HSE06's gap was always wider than the measured one, by 1.4 eV on average.", "Coordinates of k are in the reciprocal axes of the conventional cell.", "The remaining notes are on the crystal's structure and ground state.", "Without a U, the gap in r²SCAN+rVV10 of a compound with moments on an open d shell can be several times too narrow.", "r²SCAN+rVV10 can choose the wrong magnetic order, or give one to a crystal that really has none."], "caution": "Some of these results are doubtful; see the notes after them.", "structure": {"cell": {"a": 7.215, "b": 13.98, "c": 7.082, "beta": 115.58}, "sites": [["Cu", "2a", 0, 0, 0], ["C", "4e", 0.029, 0.1967, 0.8875], ["C", "4e", 0.3133, 0.2168, 0.4331], ["C", "4e", 0.3406, 0.1194, 0.0216], ["C", "4e", 0.4362, 0.2031, 0.0082], ["O", "4e", 0.1311, 0.5759, 0.3572], ["O", "4e", 0.2452, 0.0187, 0.6012], ["O", "4e", 0.2657, 0.6316, 0.0331], ["O", "4e", 0.2905, 0.522, 0.8277], ["N", "4e", 0.1096, 0.2207, 0.3693], ["N", "4e", 0.1374, 0.1168, 0.9636], ["N", "4e", 0.2673, 0.5457, 0.9871], ["H", "4e", 0.0398, 0.6273, 0.2642], ["H", "4e", 0.1351, 0.6927, 0.6608], ["H", "4e", 0.1746, 0.5387, 0.2629], ["H", "4e", 0.3762, 0.1475, 0.4242], ["H", "4e", 0.4249, 0.0538, 0.084], ["H", "4e", 0.4, 0.7053, 0.4432]], "relaxed_in": "r²SCAN+rVV10", "starting_structure": "a measured one from the Crystallography Open Database"}, "values": {"refractive_index_at_long_wavelengths": 1.68, "electronic_permittivity": 2.81, "refractive_index_at_589_nm": 1.7, "refractive_index_at_589_nm_by_polarisation": {"nearly perpendicular to the ab plane": 1.6, "at 8° from a": 1.69, "along b": 1.8}, "birefringence_at_long_wavelengths": 0.185, "birefringence_at_589_nm": 0.196, "abbe_number": 41, "onset_of_direct_absorption_at_1_per_μm_eV": 4.4, "onset_above_band_gap_eV": 0.03, "onset_of_direct_absorption_at_10_per_μm_eV": 5.59, "direct_absorption_at_589_nm_per_μm": 0, "efficiency_of_an_ideal_solar_cell_0.5_μm_thick_by_direct_absorption_percent": 0.0}, "ground_state": {"method": "r²SCAN+rVV10", "program": "dft", "energy_above_hull_meV_per_atom": 413, "magnetic_order": "antiferromagnetic", "kind_of_order_is_decided_in_this_method": false}, "notes_on_the_results": {"notes": ["Every transition is moved up by 2.38 eV, which makes the least direct gap 4.37 eV, as in HSE06. That is also its band gap.", "The transition across r²SCAN+rVV10's least direct gap, at the zone-boundary point k = (0.5, 0, 0), is forbidden or nearly so: its Kane energy 2|p|²/m is under 0.01 eV. The first transition at that point whose mean Kane energy is 1 eV or more lies 2.60 eV higher.", "Some polarisation reaches 1 per μm at 4.39 eV, but from 4.62 to 5.33 eV none does, and only at 5.41 eV do they all. The first polarisation lies at 8° from c and the last at 13° from a, 70° apart. In between, the strongest absorption falls back to 0.00 per μm, at 4.78 eV.", "Up to 11 eV, the mean ε₂, smoothed by 0.1 eV, has peaks of 4.2 at 8.0 eV, 3.1 at 8.7 eV and 2.1 at 9.4 eV.", "The shift exceeds the gap that it corrects, so the strength of the absorption near the edge is uncertain. Where that absorption is strong, the index is uncertain too, even at long wavelengths. In a magnet one shift for all transitions is crude, and those within an ion's own shell, which colour many such crystals, are missing. Local fields, which are strong in a molecule or a molecular ion, would lower the index most along its bonds, and can halve the birefringence, though they hardly changed a carbonate's.", "A weaker band lies below the main absorption, and the onset at 1 per μm may be either's.", "The remaining notes are on the crystal's structure and ground state.", "Its volume ends 7% smaller than in the measured structure from which it began. The calculation leaves out thermal and zero-point expansion.", "The magnetic order is undecided, since the lowest states are too close to rank with confidence. The spins lie 7.1 Å or more apart and hardly couple, so they would be paramagnetic at all but the lowest temperatures.", "The gap depends on the order: in r²SCAN+rVV10 and on the same k-points, another state, with a net moment of 1.0 μB per formula unit, has a gap that is 0.06 eV narrower."]}, "run_times": {"this_property": ["HSE06 single point with band energies (70 atoms, 12 k-points, bands at 6 k-points, spin-polarised): 86 s on 32 vCPUs (Intel Xeon).", "r²SCAN+rVV10 single point with independent-particle optics (70 atoms, 60 k-points, 30-point k-mesh for the optics, 302 bands, k·p interpolation between the k-points, spin-polarised): 2.2 min on 16 vCPUs (Intel Xeon).", "r²SCAN+rVV10 single point with independent-particle optics (70 atoms, 60 k-points, 1 k-point for the optics, 89 empty bands, spin-polarised): 2.5 min on 16 vCPUs (Intel Xeon).", "Together these used 2.0 vCPU-hours."]}}